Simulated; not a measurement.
{"material": "amorphous SiO₂/largely crystalline HfO₂ with an oxide layer of 50% Ge and 50% V, at 3.6×10¹⁴ cations/cm²", "family": "thinner and thicker dipole layers between amorphous silica and largely crystalline hafnia", "design": {"dopant": "V", "codopant": "Ge", "share": 50, "cations": 4}, "added_cations_1e14_per_cm2": {"Ge": 1.81, "V": 1.81}, "method": "Learned potentials made this structure. NEP89 quenched the two films, and PET-MAD relaxed them, and then, with every mass set to 25 u, melted the middle of the stack at 5000 K, held it at 3200 K for 4.5 ps, cooled it to 1400 K in 9 ps and then to 100 K, and relaxed it. r²SCAN at 500 eV (PAW, Γ point, dipole correction) then relaxed it for up to 12 steps, towards 0.12 eV/Å. Atoms tagged 0 stayed where the potentials put them, and those tagged 2 moved as one body. The undoped stacks' and crystalline oxides' values were calculated beforehand in the DFT code, with the same PAW files. A threshold shift is the vacuum step of a blank, which is the same stack with a layer of HfO₂, less this stack's. The blank's layer has as many cations as this one. What HSE06 adds to the blank is taken from a blank with eight. No cell was tested for whether bonds still join the silica to the hafnia.", "check_against_measurements": "At this dose the method failed its check. With La, Al and Y, mean shifts from the blank were 0.165 V off, where predicting no shift gives 0.166, though the three came out in the measured order. From the stack with no layer, which wasn't the check's zero, they were 0.05 V off. The measured values were interpolated or scaled from other doses, and the other elements and quantities are unchecked at this one. No measured shift was compared for Ge. No measured shift was compared for V.", "limits": "There is no silicon channel, gate metal or fixed charge, and the layer was put at the interface by hand. The potentials have no explicit long-range electrostatics. PET-MAD's energies favour large dipoles more than r²SCAN's do, so it probably exaggerates differences between layers. The slab's free faces can set its gap. The melt's height is fixed by an assumed volume for each oxide, which the added thickness mostly repeats.", "note": "This is one small glass. Its step scatters from glass to glass by 0.6 to 1.2 V, depending on the layer, so only the mean of many is a prediction. A state's shares are as the DFT code divides it among the atoms, and another division would give other shares.", "zero_of_the_shifts": "The blank only adds HfO₂ to HfO₂, which should shift nothing, yet its vacuum step lies 0.21 ± 0.05 V from that of the stack with no layer, for an unknown cause. So the zero of these shifts is unsure by about that much, and those from the blank were mostly more negative than the measured ones. This layer's mean shift is negative from the blank and positive from the stack with no layer, so the calculation doesn't show which way it moves a threshold.", "threshold_shift_of_all_cells_V": {"mean": -0.14, "standard_error": 0.072, "cells": 121, "mean_from_the_stack_with_no_layer": 0.063}, "r2SCAN": {"vacuum_step_hafnia_less_silica_eV": -0.304, "slab_gap_eV": 2.144, "highest_filled_state_shares": {"O": 0.95, "Si": 0.0, "Hf": 0.04, "V": 0.0, "Ge": 0.0}, "lowest_empty_state_shares": {"O": 0.25, "Si": 0.03, "Hf": 0.0, "V": 0.72, "Ge": 0.0}, "threshold_shift_V": -0.618, "largest_force_left_eV_per_angstrom": 0.597, "dopants": {"Ge": {"effective_coordination_number": 4.73, "oxygen_bond_angstrom": 1.876, "share_of_its_oxygens_on_Si": 0.1, "share_of_its_oxygens_on_Hf": 0.8}, "V": {"effective_coordination_number": 3.77, "oxygen_bond_angstrom": 1.725, "share_of_its_oxygens_on_Si": 0.38, "share_of_its_oxygens_on_Hf": 0.38}}, "Si_O_Si_bridges": 45, "oxygens_on_one_Si": 6, "O_O_bonds": 0}, "structure_from_the_learned_potentials": {"cell_angstrom": [10.5, 10.5, 28.0], "elements": "O O Si Si Si O O O Si O O Si O O Si O Si O Si Si O O O O O Si O Si O O O O Si O Si Si O O Si O O O O Si O O O O O O Si O O Si O O O O O O Si O Si O Si Si O O O Si Si O O O O O O O Hf O O Hf O Hf O Hf Hf O Hf O Hf Hf O O Hf O O O Hf O O O O O O Hf O O Hf O O Hf O O Hf O Hf O Hf O Hf Hf Hf O Hf O Hf O O O Hf O O O O O O O O O Hf O O Hf O O O O O V O Ge V O O Ge O", "tags": "1110001110011001101110100001111000000010001001111010111100111110101110002211112111212211122112112221222112211121111121111221221112121211221111121111111111111", "positions_angstrom": [[5.952, 10.367, 11.099], [9.707, 0.454, 10.657], [0.638, 6.607, 10.898], [5.177, 0.056, 6.813], [10.236, 8.836, 7.199], [8.065, 0.122, 8.512], [2.724, 1.412, 15.475], [2.096, 9.948, 10.361], [6.688, 0.366, 12.484], [1.141, 4.42, 7.593], [4.697, 5.555, 5.632], [1.027, 2.31, 12.154], [8.294, 10.459, 12.723], [2.021, 5.082, 5.228], [1.091, 3.98, 6.026], [1.889, 7.45, 11.488], [4.517, 8.958, 13.588], [6.965, 6.523, 6.776], [9.024, 9.964, 9.584], [4.844, 4.902, 9.512], [1.041, 6.187, 9.402], [5.476, 10.496, 8.376], [7.947, 6.683, 9.162], [4.266, 1.364, 6.414], [8.49, 2.088, 6.783], [3.159, 6.142, 5.758], [2.283, 10.496, 5.442], [5.513, 0.717, 9.786], [1.902, 3.232, 13.157], [1.668, 1.985, 10.692], [5.196, 6.223, 10.445], [9.384, 10.019, 6.403], [2.674, 8.983, 5.956], [4.204, 9.258, 6.534], [2.622, 1.268, 6.426], [8.585, 3.684, 6.44], [8.774, 4.814, 7.62], [2.877, 6.382, 7.345], [2.44, 0.911, 9.681], [6.706, 0.15, 6.207], [2.934, 7.616, 5.074], [1.292, 8.655, 6.788], [3.167, 9.432, 12.733], [8.154, 0.487, 6.934], [1.854, 2.555, 5.848], [7.975, 9.011, 10.356], [3.239, 4.774, 9.295], [5.725, 10.139, 13.589], [5.219, 3.747, 10.585], [9.471, 7.399, 7.006], [6.567, 2.962, 10.973], [7.084, 4.106, 5.849], [7.386, 6.823, 11.755], [9.856, 0.005, 12.22], [6.625, 1.909, 9.749], [5.075, 7.657, 12.761], [10.009, 3.853, 5.593], [5.543, 4.683, 7.996], [4.699, 1.636, 19.243], [9.795, 7.45, 10.808], [8.224, 7.447, 10.539], [6.596, 2.047, 12.361], [1.918, 9.069, 11.755], [2.164, 1.002, 7.986], [5.792, 6.417, 11.991], [2.068, 5.464, 8.409], [10.029, 2.918, 11.86], [3.992, 1.252, 9.962], [7.824, 4.018, 10.932], [8.352, 6.4, 7.638], [6.032, 5.204, 6.522], [10.206, 9.215, 8.78], [9.39, 3.377, 21.281], [1.884, 10.237, 20.662], [7.407, 1.399, 17.515], [4.972, 0.364, 16.502], [2.82, 8.262, 19.15], [4.786, 7.119, 17.567], [3.326, 8.638, 21.111], [7.804, 6.983, 17.695], [0.209, 2.47, 15.134], [6.17, 7.605, 18.923], [9.968, 8.721, 22.926], [5.744, 3.667, 19.775], [1.915, 1.642, 22.587], [3.096, 1.601, 20.924], [3.763, 8.909, 17.125], [4.984, 5.718, 20.024], [6.322, 4.279, 14.719], [4.144, 3.419, 21.077], [8.701, 1.458, 21.076], [0.621, 0.131, 18.92], [10.19, 0.652, 17.014], [6.825, 4.793, 21.822], [5.893, 0.154, 20.001], [2.625, 3.891, 16.156], [9.781, 7.071, 21.04], [7.227, 7.784, 22.852], [5.952, 6.657, 21.901], [1.358, 8.974, 14.889], [9.895, 10.212, 20.786], [1.519, 3.593, 20.788], [1.996, 8.689, 22.741], [6.911, 2.055, 20.35], [4.178, 8.684, 15.139], [0.641, 6.964, 22.501], [1.738, 6.853, 20.802], [10.03, 1.787, 19.448], [3.798, 5.441, 17.106], [2.321, 5.12, 18.831], [1.907, 5.068, 22.81], [4.064, 2.174, 16.73], [7.881, 4.086, 16.154], [7.787, 9.122, 19.113], [9.017, 2.245, 16.282], [9.54, 8.315, 15.99], [8.734, 5.281, 21.042], [7.571, 4.519, 19.195], [0.826, 3.456, 18.919], [0.869, 5.409, 14.683], [1.173, 6.948, 18.768], [3.038, 5.214, 21.102], [0.526, 3.426, 22.482], [10.054, 3.566, 17.403], [8.397, 8.58, 21.447], [9.91, 1.46, 22.769], [1.176, 0.275, 15.614], [10.14, 5.175, 19.428], [4.741, 3.858, 17.935], [7.394, 10.374, 21.445], [0.672, 7.226, 15.576], [9.931, 5.251, 22.822], [7.74, 1.224, 15.042], [5.411, 8.429, 20.664], [7.436, 6.925, 20.452], [10.382, 8.664, 18.52], [3.956, 6.804, 22.162], [4.322, 0.061, 21.349], [2.294, 7.126, 16.883], [2.071, 10.1, 17.348], [8.752, 5.156, 17.72], [2.056, 1.803, 18.976], [5.091, 5.426, 15.612], [0.702, 10.31, 22.375], [5.242, 9.428, 18.461], [5.334, 2.724, 15.361], [10.443, 6.272, 17.248], [0.45, 0.997, 12.979], [8.463, 4.38, 13.546], [9.132, 4.351, 12.063], [5.833, 5.102, 12.926], [1.42, 3.751, 14.823], [6.746, 0.461, 16.271], [7.364, 9.431, 16.559], [0.357, 9.226, 12.304], [8.732, 8.557, 17.555], [0.046, 5.404, 11.833]]}, "structure_after_r2SCAN": {"cell_angstrom": [10.5, 10.5, 28.0], "elements": "O O Si Si Si O O O Si O O Si O O Si O Si O Si Si O O O O O Si O Si O O O O Si O Si Si O O Si O O O O Si O O O O O O Si O O Si O O O O O O Si O Si O Si Si O O O Si Si O O O O O O O Hf O O Hf O Hf O Hf Hf O Hf O Hf Hf O O Hf O O O Hf O O O O O O Hf O O Hf O O Hf O O Hf O Hf O Hf O Hf Hf Hf O Hf O Hf O O O Hf O O O O O O O O O Hf O O Hf O O O O O V O Ge V O O Ge O", "tags": "1110001110011001101110100001111000000010001001111010111100111110101110002211112111212211122112112221222112211121111121111221221112121211221111121111111111111", "positions_angstrom": [[6.106, 10.5, 10.981], [9.734, 0.554, 10.596], [0.725, 6.614, 10.842], [5.177, 0.056, 6.813], [10.236, 8.836, 7.199], [8.065, 0.122, 8.512], [2.212, 2.136, 15.293], [2.066, 9.983, 10.225], [6.769, 0.554, 12.375], [1.141, 4.42, 7.593], [4.697, 5.555, 5.632], [1.016, 2.437, 12.085], [8.353, 10.641, 12.728], [2.021, 5.082, 5.228], [1.091, 3.98, 6.026], [1.921, 7.523, 11.454], [4.567, 9.143, 13.353], [6.965, 6.523, 6.776], [9.059, 10.009, 9.577], [4.819, 4.95, 9.476], [1.079, 6.352, 9.295], [5.476, 10.496, 8.376], [8.001, 6.774, 9.145], [4.266, 1.364, 6.414], [8.49, 2.088, 6.783], [3.159, 6.142, 5.758], [2.283, 10.496, 5.442], [5.537, 0.825, 9.716], [1.837, 3.436, 13.022], [1.673, 2.031, 10.65], [5.173, 6.326, 10.301], [9.384, 10.019, 6.403], [2.674, 8.983, 5.956], [4.204, 9.258, 6.534], [2.622, 1.268, 6.426], [8.585, 3.684, 6.44], [8.774, 4.814, 7.62], [2.877, 6.382, 7.345], [2.453, 0.965, 9.653], [6.706, 0.15, 6.207], [2.934, 7.616, 5.074], [1.292, 8.655, 6.788], [3.229, 9.611, 12.495], [8.154, 0.487, 6.934], [1.854, 2.555, 5.848], [8.103, 9.059, 10.443], [3.211, 4.77, 9.306], [5.73, 10.37, 13.431], [5.231, 3.827, 10.55], [9.471, 7.399, 7.006], [6.636, 3.091, 10.778], [7.084, 4.106, 5.849], [7.359, 6.873, 11.686], [9.888, 0.123, 12.161], [6.596, 2.051, 9.536], [5.118, 7.851, 12.528], [10.009, 3.853, 5.593], [5.543, 4.683, 7.996], [4.473, 1.957, 18.736], [9.809, 7.337, 10.948], [8.279, 7.483, 10.548], [6.69, 2.198, 12.153], [1.937, 9.154, 11.635], [2.164, 1.002, 7.986], [5.761, 6.536, 11.845], [2.068, 5.464, 8.409], [9.958, 2.87, 11.774], [4.005, 1.305, 9.943], [7.892, 4.127, 10.68], [8.352, 6.4, 7.638], [6.032, 5.204, 6.522], [10.206, 9.215, 8.78], [9.309, 3.958, 20.82], [1.804, 10.818, 20.201], [7.04, 1.806, 17.219], [4.539, 0.724, 16.095], [2.734, 8.827, 18.707], [4.692, 7.532, 17.177], [3.246, 9.218, 20.65], [7.744, 7.618, 17.158], [-0.209, 2.91, 14.762], [6.1, 8.114, 18.444], [9.888, 9.302, 22.464], [5.734, 4.334, 19.44], [1.834, 2.223, 22.126], [3.015, 2.182, 20.463], [3.626, 9.366, 16.723], [4.955, 6.331, 19.603], [6.029, 4.433, 14.581], [4.063, 4.0, 20.616], [8.621, 2.039, 20.615], [0.491, 0.692, 18.52], [9.912, 1.055, 16.665], [6.745, 5.374, 21.36], [5.838, 0.642, 19.505], [2.105, 4.269, 16.438], [9.7, 7.652, 20.579], [7.147, 8.365, 22.391], [5.871, 7.238, 21.439], [1.566, 9.367, 14.677], [9.814, 10.793, 20.325], [1.439, 4.174, 20.326], [1.915, 9.27, 22.28], [6.783, 2.619, 19.873], [4.228, 8.825, 14.866], [0.56, 7.544, 22.04], [1.658, 7.434, 20.341], [9.988, 2.376, 19.01], [3.627, 5.895, 16.817], [2.264, 5.763, 18.542], [1.827, 5.649, 22.349], [3.665, 2.503, 16.813], [7.617, 4.589, 15.873], [7.696, 9.743, 18.599], [8.764, 2.703, 16.043], [9.637, 9.024, 15.52], [8.654, 5.862, 20.581], [7.494, 5.177, 18.771], [0.866, 4.134, 18.337], [1.005, 5.688, 14.47], [1.008, 7.551, 18.366], [2.958, 5.794, 20.64], [0.446, 4.006, 22.02], [9.826, 4.073, 17.042], [8.317, 9.161, 20.986], [9.83, 2.041, 22.308], [0.905, 0.625, 15.265], [10.073, 5.781, 18.947], [4.582, 4.336, 17.712], [7.314, 10.955, 20.984], [0.677, 7.623, 15.138], [9.85, 5.832, 22.361], [7.304, 2.025, 14.721], [5.331, 9.01, 20.202], [7.369, 7.525, 19.995], [10.276, 9.22, 18.099], [3.876, 7.385, 21.701], [4.242, 0.642, 20.888], [2.172, 7.58, 16.537], [1.966, 10.709, 16.995], [8.643, 5.746, 17.256], [2.014, 2.425, 18.468], [4.684, 5.647, 15.199], [0.622, 10.891, 21.914], [5.199, 9.88, 17.966], [5.004, 2.992, 15.352], [10.321, 6.828, 16.765], [0.506, 1.084, 12.958], [8.586, 4.681, 13.252], [9.234, 4.422, 11.813], [5.734, 5.214, 12.747], [1.311, 3.914, 14.728], [6.35, 1.026, 15.879], [7.228, 10.063, 15.965], [0.37, 9.321, 12.193], [8.631, 9.232, 17.01], [0.324, 5.23, 11.579]]}, "run_times": ["melt and quench of 2 cells with the learned potential PET-MAD, 64 runs (157 atoms): 1,964 to 4,456 s each on 4 vCPUs (AMD EPYC, Intel Xeon).", "r²SCAN relaxation, 128 runs (157 atoms): 90 to 927 s each on 16 vCPUs (AMD EPYC, Intel Xeon).", "HSE06 single point, 4 runs (157 atoms): 409 to 701 s each on 16 vCPUs (AMD EPYC)."]}